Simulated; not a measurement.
{"formula": "TiFeRhAl", "space_group": "F-43m", "property": "point defect", "of": {"defect": "Ge on Al's site"}, "method": {"name": "HSE06 supercell at one k-point, with the atoms held where r²SCAN left them after a search in PBEsol, and corrected for its size", "program": "VASP 6.6.1, with our DFT code for the band gap and the permittivities, and pydefect 0.10.1 for the correction"}, "notes": ["Charges from +1 to −1 were calculated, in a supercell of 64 atoms whose images lie 10.3 Å apart. There, at one mean-value k-point, away from Γ, VASP relaxed nine defect structures with PBEsol, and then, with r²SCAN, the best at each charge that the defect held. A relaxation stops, often at its first step in the second functional, once it is predicted to gain under 4 meV more in the first or 8 meV in the second, and that gain is counted. One that runs out of steps may have up to 50 meV left. The size correction (after Kumagai and Oba) uses a static permittivity of 54. Across a direct gap of only 0.40 eV that permittivity may be too large, and so the correction too small.", "HSE06 may make the gap of a non-magnetic compound of Fe far too wide, as it does pyrite's by over 1 eV, so levels may lie nearer one edge or both than is given.", "The remaining notes are on the crystal's structure and ground state.", "In an intermetallic compound, boride, carbide or silicide of a transition metal, the gap in r²SCAN can be too wide as well as too narrow."], "caution": "Some of these results are doubtful; see the notes after them.", "structure": {"cell": {"a": 5.924}, "sites": [["Ti", "4a", 0, 0, 0], ["Fe", "4c", 0.25, 0.25, 0.25], ["Rh", "4d", 0.75, 0.75, 0.75], ["Al", "4b", 0.5, 0.5, 0.5]], "relaxed_in": "r²SCAN", "starting_structure": "a calculated one from the Open Quantum Materials Database"}, "values": {"host_band_gap_eV": 1.29, "stable_charges": null, "transition_levels": null}, "ground_state": {"method": "r²SCAN", "program": "our DFT code", "energy_above_hull_meV_per_atom": 0, "magnetic_order": "none"}, "notes_on_the_results": {"notes": ["VASP then ran HSE06 on two of the defect's structures and on the perfect cell, with the atoms held. Those are the states that were stable in r²SCAN or might become so, and the hybrid hasn't tested any other charge. The valence-band top is the perfect cell's highest level, moved by r²SCAN's step from its k-point to the true top, and the gap of 1.3 eV is HSE06's by our DFT code.", "The defect seems to be neutral at every Fermi level, with no level found in the gap. No positive state was found to be stable in the gap (though the crossing (+1/0) lies only 0.31 eV inside the valence band). No negative state was found to be stable in the gap.", "Counting from the valence-band top, the study from r²SCAN's energies, in the same gap, has (+1/0) shallow, under 0.01 eV from the conduction-band bottom by a hydrogen-like model.", "At a charge of 0, with one unpaired electron, it has 4 Fe at 2.55 Å, 4 Rh at 2.57 Å and 6 Ti at 2.97 Å, where Al had 4 Fe at 2.57 Å, 4 Rh at 2.57 Å and 6 Ti at 2.96 Å.", "At a charge of 0 the host's own atoms have taken moments in the hybrid, which the runs without spin lack. That can make it far too stable, so these levels and energies can't be trusted. At a charge of −1 the extra electrons spread widely from each of the search's usual starting structures that settled in PBEsol, whose conduction band lies too low. So three distorted starting structures were relaxed again at a k-point where that band lies 0.24 eV higher. None gave a settled structure with those electrons localised in the gap. A DX centre isn't ruled out.", "In our runs such a defect very seldom keeps an odd electron at every Fermi level, so another stable charge and its level may well have been missed. Only the nearest neighbours are listed, so longer bonds may be left out."], "on_the_method": {"known_error": "Twenty donors' levels were 0.13 eV from measured ones on average, but the eight deeper than 0.1 eV were 0.3 off and the worst 1.2."}}, "run_times": {"this_property": ["Our DFT code, r²SCAN single point (4 atoms, 6×6×6 k-mesh): 3 s on 4 vCPUs (AMD EPYC).", "Our DFT code, HSE06 single point with band energies (4 atoms, 7×7×7 k-mesh, bands at 3 k-points): 51 s on 16 vCPUs (Intel Xeon).", "Our DFT code, r²SCAN single point with band energies (4 atoms, 7×7×7 k-mesh, bands at 4 k-points): 7 s on 4 vCPUs (Intel Xeon).", "Our DFT code, r²SCAN DFPT Γ-point phonons, permittivity and Born charges with their ground state (4 atoms, 9×9×9 k-mesh, 14×14×14 k-mesh for the density and further k-points of its own for the field's response): 73 s on 4 vCPUs (AMD EPYC).", "pydefect, finite-size charge corrections, 8 runs: 2 s each on 4 vCPUs, summing to 16 s.", "Its runs, timed or not, include those on the perfect crystal, and the semilocal search for the defect's structures."]}}